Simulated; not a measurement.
{"series": "Ge on Pb's site in different crystals", "what_changes": "the host, in order of its band gap", "about": "These values are gathered from the members' own records, and the series may have further members that aren't given here. A pair of members is compared in the methods that have both. The methods disagree on it if two put it in opposite orders, each by more than any stated margin, and it's otherwise too close to tell if one is within that margin. Signs are counted likewise. A percentage is null where the mean size is within the margin. Agreement between methods doesn't show that they're right.", "quantities": [{"quantity": "the donor level, at which it stops being positive, in eV below the conduction-band bottom", "methods_and_checks": ["Each member is one guest atom in a supercell at one k-point, corrected for the cell's size, and usually by a larger cell in r²SCAN, which in narrow gaps has four. With VASP its structures were searched for in PBEsol and relaxed in r²SCAN, with rVV10 where that is named. The hybrids HSE06 and DD-RSH-CAM, in our DFT code, start mainly from those and from each other's, and r²SCAN's levels are set against HSE06's band edges, so the three aren't independent. Spin–orbit coupling is left out. Where an element has several sites, members may be on different ones. A value that isn't settled is left out, and the members' own records have further doubts. On 104 measured levels r²SCAN was 14% of the gap off on average, which passed our mark. It missed on 3d metals on a site and in Ge. On 105 measured levels HSE06 was 13% of the gap off on average, which passed our mark. It missed on 3d metals on a site, on interstitials and in Ge. On 98 measured levels DD-RSH-CAM was 16% of the gap off on average, which passed our mark. It missed on 3d metals on a site, on interstitials, in Ge, on single acceptors, on interstitial hydrogen and on 3d metals. The tests of the method as it's run here weren't blind: the calculation, and our rules for which values count, were refined after results on those cases had been seen, though nothing was fitted to them. In earlier blind tests against measurement, all three passed our mark on hydrogen and missed it on single donors, and r²SCAN passed it on 3d metals and missed it on single acceptors. A level in the gap is never negative, so the tally of signs says nothing here."], "members": [{"member": "PbSe (Fm-3m)", "note": "None was found in each method."}, {"member": "PbS (Fm-3m)", "note": "None was found in each method."}, {"member": "PbTiO3 (P4mm)", "note": "It is (+2/0) in HSE06 and DD-RSH-CAM.", "r²SCAN": 2.11, "HSE06": 1.94, "DD-RSH-CAM": 2.29}, {"member": "PbZrO3 (Pbam)", "note": "It is (+2/0) in r²SCAN and HSE06. It isn't settled in DD-RSH-CAM. The host is probably unstable at 0 K.", "r²SCAN": 2.22, "HSE06": 2.25}], "agreement": {"margin": 0.05, "all methods": {"on_each_member's_sign": {"agree": 2, "disagree": 0}, "on_each_pair's_order": {"agree": 1, "disagree": 0}}, "HSE06 against r²SCAN": {"on_each_member's_sign": {"agree": 2, "disagree": 0}, "on_each_pair's_order": {"agree": 1, "disagree": 0}, "mean_difference": -0.07, "mean_absolute_difference_as_percent_of_the_mean_size": 4.6, "mean_absolute_difference_in_changes_between_members_as_percent_of_their_mean_size": 181.8}}}, {"quantity": "formation energy from the elements at 0 K, with the Fermi level in mid-gap, in eV", "methods_and_checks": ["The guest comes from its element at 0 K, and any atom that it replaces returns to its own, so no compound limits their chemical potentials. The Fermi level is in the middle of HSE06's gap, and each method has its own lowest charge there. The elements have r²SCAN's structures and magnetic orders in each method, but for weak moments and moves worth under 0.05 eV, and any change that r²SCAN found in a larger supercell is added in each. Unless it's noted otherwise, the r²SCAN and rev-vdW-DF2 values are VASP's, shifted by our DFT code's difference from it on single points in r²SCAN. The HSE06 value comes from the same code and supercells as its levels, with no dispersion forces. The rev-vdW-DF2 value comes from single points in VASP on r²SCAN's structures and spins, at each charge within 0.5 eV of the lowest in r²SCAN. HSE06's and rev-vdW-DF2's formation energies haven't been checked against measurements."], "members": [{"member": "PbSe (Fm-3m)", "r²SCAN+rVV10": 1.24, "HSE06": 1.03, "rev-vdW-DF2": 0.81}, {"member": "PbS (Fm-3m)", "r²SCAN+rVV10": 1.16, "HSE06": 0.92, "rev-vdW-DF2": 0.77}, {"member": "PbTiO3 (P4mm)", "r²SCAN": 0.8, "HSE06": 0.49, "rev-vdW-DF2": 0.42}, {"member": "PbZrO3 (Pbam)", "note": "The host is probably unstable at 0 K.", "r²SCAN": 0.49, "HSE06": 0.21, "rev-vdW-DF2": 0.3}], "agreement": {"margin": 0.1, "all methods": {"on_each_member's_sign": {"agree": 4, "disagree": 0}, "on_each_pair's_order": {"agree": 5, "disagree": 0, "too_close_to_tell": 1}}, "rev-vdW-DF2 against HSE06": {"on_each_member's_sign": {"agree": 4, "disagree": 0}, "on_each_pair's_order": {"agree": 5, "disagree": 0, "too_close_to_tell": 1}, "mean_difference": -0.0875, "mean_absolute_difference_as_percent_of_the_mean_size": 20.0, "mean_absolute_difference_in_changes_between_members_as_percent_of_their_mean_size": 34.9}, "r²SCAN+rVV10 against HSE06": {"on_each_member's_sign": {"agree": 2, "disagree": 0}, "on_each_pair's_order": {"agree": 0, "disagree": 0, "too_close_to_tell": 1}, "mean_difference": 0.225, "mean_absolute_difference_as_percent_of_the_mean_size": 23.1, "mean_absolute_difference_in_changes_between_members_as_percent_of_their_mean_size": 27.3}, "r²SCAN against HSE06": {"on_each_member's_sign": {"agree": 2, "disagree": 0}, "on_each_pair's_order": {"agree": 1, "disagree": 0}, "mean_difference": 0.295, "mean_absolute_difference_as_percent_of_the_mean_size": 84.3, "mean_absolute_difference_in_changes_between_members_as_percent_of_their_mean_size": 10.7}}}]}